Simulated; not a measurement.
{"formula": "Sc3ZnN", "space_group": "Pm-3m", "property": "shifts of the vibrations at Γ with pressure", "method": {"name": "harmonic modes at Γ, from force constants by perturbation theory in r²SCAN, in cells with 2% less and more volume, with the shape and atoms relaxed", "program": "The DFT code, with our own scripts for the modes and their slopes", "known_error": "In our only test on a metal, Sb, the slope was nearly twice the measured one, while in 14 insulators without moments, half of 62 measured slopes, all under 10 cm⁻¹ per GPa, were met within 0.4."}, "notes": ["A Grüneisen parameter is −d ln ν/d ln V, and a slope is that times the frequency over the bulk modulus, both at zero pressure and 0 K.", "In our tests, two codes' Grüneisen parameters differed by up to 0.15 for lines above 170 cm⁻¹, and mostly by up to 0.4 for those from 90 to 150, and none under 90 was compared. For a line near 90 cm⁻¹ that pressure softens fast, they were −5.9 and −4.4.", "In our tests on 20 non-magnetic metals in r²SCAN, 1.5 times the k-points along each axis changed the highest line's Grüneisen parameter by 3% or less in 18, and by 10 and 14% in the other two.", "The k-points can move a metal's low modes far: in our tests a denser mesh raised one by half in one metal, and made a large imaginary one real in another."], "caution": "Some of these results are doubtful; see the notes after them.", "values": {"highest_mode_slope_cm-1_per_GPa": 8.0, "highest_mode_gruneisen_parameter": 1.92, "least_gruneisen_parameter_of_modes_from_50_cm-1": 0.1, "modes": [{"frequency_cm-1": 139, "symmetry": "T1u", "allowed_in": "infrared", "gruneisen_parameter": 2.1, "slope_cm-1_per_GPa": 2.6, "kinetic_energy_and_motion": "Zn 69%, Sc 30%"}, {"frequency_cm-1": 169, "symmetry": "T2u", "allowed_in": "neither Raman nor infrared", "gruneisen_parameter": 0.1, "slope_cm-1_per_GPa": 0.2, "kinetic_energy_and_motion": "Sc 100%"}, {"frequency_cm-1": 308, "symmetry": "T1u", "allowed_in": "infrared", "gruneisen_parameter": 0.89, "slope_cm-1_per_GPa": 2.4, "kinetic_energy_and_motion": "Sc 93%"}, {"frequency_cm-1": 471, "symmetry": "T1u", "allowed_in": "infrared", "gruneisen_parameter": 1.92, "slope_cm-1_per_GPa": 8.0, "kinetic_energy_and_motion": "N 86%; stretches Sc–N"}], "bulk_modulus_GPa": 113}, "structure": {"cell": {"a": 4.387}, "sites": [["Sc", "3c", 0, 0.5, 0.5], ["Zn", "1a", 0, 0, 0], ["N", "1b", 0.5, 0.5, 0.5]], "relaxed_in": "r²SCAN", "starting_structure": "a calculated one, made by putting other elements into a structure from the Materials Project or the Crystallography Open Database and relaxing it with the learned potential PET-OMat"}, "ground_state": {"method": "r²SCAN", "program": "dft", "energy_above_hull_meV_per_atom": 11, "magnetic_order": "none"}, "notes_on_the_results": {"notes": ["If it's really a metal, free electrons largely hide the infrared lines.", "Its harmonic spectrum, by frozen waves, has a mode of 74i cm⁻¹ at R, so the crystal may distort at 0 K, and all of this is for the undistorted structure.", "The remaining notes are on the crystal's structure and ground state.", "The crystal lies 11 meV per atom above another structure of this formula, one from OQMD in space group R-3c."]}, "run_times": {"this_property": ["r²SCAN relaxation in a fixed cell, 3 runs (5 atoms, 11×11×11 k-mesh, 1 step): 8 s each on 4 vCPUs (Intel Xeon), summing to 24 s.", "r²SCAN DFPT Γ-point phonons with their ground state, 3 runs (5 atoms, 11×11×11 k-mesh): 36 s to 3.5 min each on 16 vCPUs, summing to 6.2 min.", "Together these used 1.7 vCPU-hours."]}}